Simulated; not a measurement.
{"formula": "ZnGeAsP", "space_group": "Cc", "property": "surface energy and band edges", "of": {"face": "(0 1 0)", "termination": "ZnGeAsP, with ZnGeAsP at 1.96 Å beneath it as cut"}, "method": {"name": "r²SCAN on a slab, with HSE06 for the band edges that are marked so", "program": "dft", "known_error": "In our tests on ten faces, ionisation energies were on average 0.4 eV off in HSE06 and 0.8 in r²SCAN, and up to 1.1 and 1.7 too low (MgO), and seven faces' affinities 0.3 and 0.4 eV off on average, and up to 0.9 and 1.2; the surface energy is untested."}, "notes": ["The band edges are the crystal's own, and leave out the face's states in the gap.", "The cut breaks 4.6 Ge–P (2.35 Å) and 4.6 Zn–As (2.45 Å) bonds per nm², for the two new faces together.", "The slab is bare and stoichiometric. A learned potential (PET-OMat) chose its cut and starting positions, from which r²SCAN relaxed it, with its middle held. A reconstruction may have been missed.", "The remaining notes are on the crystal's structure and ground state.", "The gap in r²SCAN is typically 20 to 30% too narrow, by our tests."], "structure": {"cell": {"a": 7.87, "b": 7.863, "c": 6.72, "beta": 125.5}, "sites": [["Zn", "4a", 0, 0.1345, 0], ["Ge", "4a", 0.0136, 0.3798, 0.5001], ["As", "4a", 0.1341, 0.1245, 0.7501], ["P", "4a", 0.1317, 0.3781, 0.2505]], "relaxed_in": "r²SCAN", "starting_structure": "a calculated one from the Open Quantum Materials Database", "slab": {"atoms": 40, "thickness_A": 19.7, "surface_cell": {"a": 6.72, "b": 6.76, "gamma": 108.6}}}, "values": {"surface_energy_J_per_m2": 0.78, "ionisation_energy_eV": 5.18, "electron_affinity_eV": 4.03, "ionisation_energy_hse06_eV": 5.4, "electron_affinity_hse06_eV": 3.79, "gap_at_face_eV": 0.61, "empty_surface_states_below_conduction_bottom_eV": 0.54, "tensile_surface_stress_averaged_over_directions_N_per_m": 0.7, "outer_atoms_move_out_from_slab_middle_A": {"Zn": -0.37, "As": 0.13, "P": 0.3, "Ge": -0.45}}, "ground_state": {"method": "r²SCAN", "program": "dft", "energy_above_hull_meV_per_atom": 3, "magnetic_order": "none"}, "notes_on_the_results": {"notes": ["Another cut of this face gives 0.81 J/m²."]}, "run_times": {"this_property": ["The learned potential PET-OMat, first guess at the structure, which DFT may not use (8 atoms): 10 s on 4 vCPUs (Intel Xeon).", "The learned potential PET-OMat, screening and relaxations of candidate slabs, 3 runs (at most 128 atoms): from 58 s (1 face) to 3.8 min (14 faces) on 16 vCPUs (AMD EPYC), summing to 5.8 min.", "r²SCAN relaxation in a fixed cell, 11 runs (cell with vacuum): from 15 s (24 atoms, 9 k-points, 4 steps) to 3.6 min (40 atoms, 42 k-points, 6 steps) on 16 vCPUs, summing to 11 min.", "r²SCAN single point, 10 runs: from 8 s (8 atoms, 63 k-points) to 34 s (24 atoms, 4 k-points, cell with vacuum) on 4 vCPUs (Intel Xeon), summing to 3.5 min.", "r²SCAN single point, 25 runs: from 9 s (40 atoms, 9 k-points, cell with vacuum) to 13 min (64 atoms, 50 k-points, cell with vacuum) on 16 vCPUs, summing to 40 min.", "r²SCAN single point with band energies, 4 runs (cell with vacuum): from 36 s (40 atoms, 25 k-points, bands at 20 k-points) to 6.9 min (64 atoms, 18 k-points, bands at 22 k-points) on 16 vCPUs, summing to 11 min.", "r²SCAN single point with band energies, 2 runs (8 atoms, bands at 1 k-point): 6 s (45 k-points) and 16 s (100 k-points) on 4 vCPUs (Intel Xeon).", "HSE06 single point with band energies (8 atoms, 100 k-points, bands at 3 k-points): 41 s on 16 vCPUs (AMD EPYC).", "HSE06 single point, 5 runs (cell with vacuum): from 34 s (24 atoms, 4 k-points) to 4.1 min (48 atoms, 6 k-points) on 16 vCPUs, summing to 9.2 min.", "Together these used 21 vCPU-hours.", "These runs were for 6 cuts of its faces together."]}}